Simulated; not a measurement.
{"formula": "Li2HfCl6", "space_group": "P-31c", "property": "band gap", "method": {"name": "HSE06, without phonons or spin–orbit coupling, but for the values that name the coupling", "program": "dft"}, "notes": ["The change that spin–orbit coupling makes to the gap is from HSE06 made self-consistent with it."], "caution": "The crystal's structure or ground state is in some doubt; see the notes after the results.", "structure": {"cell": {"a": 6.286, "c": 11.657}, "sites": [["Li", "2a", 0, 0, 0.25], ["Li", "2c", "1/3", "2/3", 0.25], ["Hf", "2d", "2/3", "1/3", 0.25], ["Cl", "12i", 0.0117, 0.3446, 0.6308]], "relaxed_in": "r²SCAN+rVV10", "starting_structure": "a guess, made by putting other elements into another crystal's structure, and relaxing or resizing it with learned potentials"}, "values": {"band_gap_eV": 5.43, "gap_type": "indirect", "valence_top_at": "Γ", "conduction_bottom_at": "M", "least_direct_gap_eV": 5.58, "least_direct_gap_at": "Γ", "band_gap_with_spin_orbit_eV": 5.37, "least_direct_gap_with_spin_orbit_eV": 5.51}, "ground_state": {"method": "r²SCAN+rVV10", "program": "dft", "energy_above_hull_meV_per_atom": 0, "band_gap_eV": 4.51, "band_gap_with_spin_orbit_eV": 4.44, "magnetic_order": "none"}, "notes_on_the_results": {"notes": ["The remaining notes are on the crystal's structure and ground state.", "Learned potentials relaxed some other structures of this formula and put them higher, and DFT didn't calculate them, so one may still be lower."], "on_the_method": {"known_error": "In our tests on ten ionic halides to which it gave 4 to 6 eV, HSE06 was 1.1 to 2.6 eV narrower than the measured band gap."}}, "run_times": {"this_property": ["HSE06 single point with band energies (18 atoms, 18 k-points, bands at 3 k-points): 42 s on 16 vCPUs (Intel Xeon).", "HSE06 single point (18 atoms, 12 k-points): 8 s on 16 vCPUs (AMD EPYC).", "HSE06+SOC single point (18 atoms, 12 k-points): 74 s on 16 vCPUs (Intel Xeon).", "Together these used 33 vCPU-minutes."]}}